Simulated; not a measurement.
{"material": "HfO2 with Si on 12.5% of the cation sites, with the dopants clustered on neighbouring sites, stress-free", "series": ["HfO2 with 4 Si on cation sites, in a cell of 32 formula units, stress-free: the dopants' arrangement changes", "HfO2 with 4 X on cation sites, in a cell of 32 formula units, with the dopants clustered on neighbouring sites, stress-free: the element X changes"], "method": "Plane-wave PAW DFT in our DFT code, with static nuclei, in a neutral periodic cell of 32 formula units, Hf28Si4O64. Structures were searched with the learned potential PET-MAD, which also proposed the steps, and relaxed on r²SCAN+rVV10's forces at the k-point (¼, ¼, ¼). Values in r²SCAN, PBEsol and LDA are each relaxed again in that functional, on its own lattice, and HSE06's are single points on the r²SCAN+rVV10 structures. Energies, gaps and charges are taken on four k-points that include Γ, after a search for lower electronic states, which also tries spin in the main method, and in the others if the gap is narrow. A gap is between the last filled and the first empty level there, a defect's included. The smooth cutoff is centred at 570 eV, or 510 eV in HSE06. The cell's edges are free and its angles held, but for the monoclinic phase's own. The polar phase's long axis is a, its polar and spacer layers alternate along b, and its polar axis is c. Space groups are those of the pure oxides. Each phase was tested for a plateau by relaxing its atoms further, towards 0.001 eV/Å, and then its cell if they moved, and any fall of over 0.5 meV per formula unit was kept. Coordinations are Hoppe's effective ones, with their weighted bond lengths. The search for the tetragonal phase leans against forms in which Hf and Zr lose their eighth bond, and of two searches for a sevenfold phase, one that keeps it whole is preferred to one that half collapses. Two cells' levels are lined up by the mean electrostatic potential at their O atoms. There is no vibrational, surface or interface energy.", "known_errors": ["The checks against measurements give mean differences, for r²SCAN+rVV10 unless another method is named. Our marks were set beforehand. A value's is in brackets, and changes between compositions or stresses have to be within 50% of their size, with 80% going the right way.", "The polar phase's lattice constants, against measured ones of HfO2 with Ce, Y or Zr and of ZrO2: 0.6% off on 16 values (mark 1%). This met our marks.", "The HSE06 gap, against a film of Hf0.5Zr0.5O2: 6% too high on 1 value (mark 10%). This met our marks.", "The tetragonal phase's energy over the monoclinic's at 0 K, against the heats of that change in hot HfO2 and ZrO2: 28% too high on 2 values (mark 30%); the change is 98% off. This missed our marks.", "Whether the dopants with which one lab found a high remanent polarisation (Y, La, Sr, Ba, Nd, Sm and Er) favour polar over monoclinic HfO2, at 6.25%, more than those with a low one (Al, Ga, In, Mg, Co and Ni): 42 of 42 pairs go the right way. This met our marks. The order within either group wasn't tested.", "Which way HfO2's phases move with more Y, Sr, Ba, Mg or Ce, against experiment: 5 of 6 go the right way. This met our marks. The wrong one is Mg's.", "Other dopants weren't checked, nor the effects of vacancies or strain.", "VASP's r²SCAN+rVV10 differs by 6% on 23 energies (of 36 meV per formula unit on average).", "In undoped crystals, on 33 energies (of 47 meV per formula unit on average), the differences from the RPA are 6% for r²SCAN+rVV10, 33% for r²SCAN, 13% for PBEsol, 35% for LDA and 50% for HSE06.", "A doped cell's stress-free phases are searched twice, the second time harder. So a lower form may remain.", "Another quasi-random arrangement of the dopants changed 84 energies between phases by 24% on average, and 28 meV per formula unit at most."], "doubts": ["Some of these results are doubtful; see the notes after them."], "energy_over_the_monoclinic_phase_meV_per_formula_unit": {"antipolar orthorhombic (Pbca)": {"r²SCAN+rVV10": 91.2, "r²SCAN": 109.6, "PBEsol": 97.0, "LDA": 85.0, "HSE06": 119.6, "methods_agree_on_the_sign": "yes"}, "tetragonal (P4₂/nmc)": {"r²SCAN+rVV10": -2.2, "LDA": -1.8, "HSE06": 10.9, "methods_agree_on_the_sign": "no among these, but there is no value in r²SCAN and PBEsol"}}, "lowest_of_these": {"r²SCAN+rVV10": "tetragonal", "r²SCAN": "monoclinic", "PBEsol": "monoclinic", "LDA": "tetragonal or monoclinic (within 2 meV)", "HSE06": "monoclinic"}, "phases": {"polar orthorhombic (Pca2₁)": {"search": "PET-MAD relaxed 43 starts, of which 1 kept this phase, and r²SCAN+rVV10 refined 2.", "not_found": "In r²SCAN+rVV10 it distorted past our own limits for counting it as that phase, or changed its variant. It ended 0.27 Å rms from the pure polar phase, with 5 atoms over 0.7 Å from its sites, and 31% of the way to the Pbcn phase. That end lies at +27.3 meV per formula unit from the monoclinic phase."}, "monoclinic (P2₁/c)": {"search": "PET-MAD relaxed 67 starts, of which 66 kept this phase, and r²SCAN+rVV10 refined 8.", "r²SCAN+rVV10": {"a_b_c_A": [5.319, 5.053, 5.005], "angles_deg": [90.0, 90.0, 97.5], "volume_per_cation_site_A3": 33.34, "by_element": {"Si": {"coordination": 4.8, "bond_A": 1.746, "bader_charge_e": 3.31}, "Hf": {"coordination": 6.4, "bond_A": 2.111, "bader_charge_e": 2.73}, "O": {"coordination": 2.9, "bond_A": 2.034, "bader_charge_e": -1.4}}}, "r²SCAN": {"a_b_c_A": [5.338, 5.069, 5.023], "angles_deg": [90.0, 90.0, 97.7]}, "PBEsol": {"a_b_c_A": [5.319, 5.056, 5.019], "angles_deg": [90.0, 90.0, 98.1]}, "LDA": {"a_b_c_A": [5.268, 5.013, 4.975], "angles_deg": [90.0, 90.0, 98.0]}, "gap_eV": {"r²SCAN+rVV10": 4.22, "r²SCAN": 4.21, "PBEsol": 3.61, "LDA": 3.59, "HSE06": 5.45}}, "antipolar orthorhombic (Pbca)": {"search": "PET-MAD relaxed 67 starts, of which 66 kept this phase, and r²SCAN+rVV10 refined 4.", "r²SCAN+rVV10": {"a_b_c_A": [5.175, 4.961, 5.011], "volume_per_cation_site_A3": 32.16, "by_element": {"Si": {"coordination": 4.9, "bond_A": 1.749, "bader_charge_e": 3.3}, "Hf": {"coordination": 6.7, "bond_A": 2.128, "bader_charge_e": 2.73}, "O": {"coordination": 3.0, "bond_A": 2.043, "bader_charge_e": -1.4}}}, "r²SCAN": {"a_b_c_A": [5.186, 4.975, 5.028]}, "PBEsol": {"a_b_c_A": [5.175, 4.962, 5.011]}, "LDA": {"a_b_c_A": [5.132, 4.919, 4.964]}, "gap_eV": {"r²SCAN+rVV10": 4.26, "r²SCAN": 4.29, "PBEsol": 3.71, "LDA": 3.67, "HSE06": 5.47}}, "tetragonal (P4₂/nmc)": {"search": "PET-MAD relaxed 107 starts, of which 107 kept this phase, and r²SCAN+rVV10 refined 5.", "r²SCAN+rVV10": {"a_b_c_A": [5.155, 5.04, 5.006], "volume_per_cation_site_A3": 32.52, "by_element": {"Si": {"coordination": 4.6, "bond_A": 1.71, "bader_charge_e": 3.32}, "Hf": {"coordination": 6.6, "bond_A": 2.127, "bader_charge_e": 2.74}, "O": {"coordination": 2.9, "bond_A": 2.028, "bader_charge_e": -1.41}}, "rms_shift_from_the_pure_phase_A": 0.41, "share_of_Hf_and_Zr_with_eight_bonds_of_those_that_vacancies_allow": 0.43}, "LDA": {"a_b_c_A": [5.092, 4.999, 4.968]}, "gap_eV": {"r²SCAN+rVV10": 4.61, "LDA": 3.98, "HSE06": 5.79}}, "non-polar orthorhombic (Pbcn)": {"search": "PET-MAD relaxed 51 starts, of which 41 kept this phase, and r²SCAN+rVV10 refined 3.", "not_found": "In r²SCAN+rVV10 it relaxed to a structure nearer to the tetragonal phase. It ended 0.41 Å rms from the pure tetragonal phase, with 7 atoms over 0.7 Å from its sites, and 19% of the way to the antipolar phase. That end lies at -2.3 meV per formula unit from the monoclinic phase."}}, "r²SCAN+rVV10_structure_of_the_polar_start's_end": {"cell_A": [[10.546, 0.0, 0.0], [0.0, 9.9, 0.0], [0.0, 0.0, 9.971]], "fractional_positions": {"Si": "0.0772 0.0405 0.0390; 0.9742 0.2545 0.2655; 0.2288 0.9978 0.2540; 0.3072 0.2564 0.0114", "Hf": "0.0139 0.0180 0.4865; 0.9729 0.2325 0.7542; 0.0254 0.4920 0.0129; 0.0156 0.5049 0.5129; 0.9877 0.7449 0.2510; 0.9855 0.7458 0.7647; 0.2165 0.0120 0.7602; 0.2578 0.2341 0.4876; 0.2329 0.4995 0.2597; 0.2361 0.4952 0.7623; 0.2636 0.7448 0.0082; 0.2545 0.7481 0.5135; 0.5296 0.9956 0.0138; 0.5107 0.0071 0.5030; 0.4906 0.2424 0.2496; 0.4705 0.2393 0.7497; 0.5191 0.5145 0.0048; 0.5088 0.5056 0.5078; 0.4782 0.7420 0.2638; 0.4795 0.7420 0.7553; 0.7398 0.9918 0.2676; 0.7237 0.0097 0.7498; 0.7802 0.2483 0.0145; 0.7631 0.2414 0.4965; 0.7372 0.5118 0.2554; 0.7337 0.5052 0.7543; 0.7781 0.7405 0.9976; 0.7675 0.7383 0.5115", "O": "0.2054 0.1152 0.1092; 0.1004 0.1595 0.3494; 0.1256 0.1468 0.6219; 0.0682 0.1068 0.8827; 0.0654 0.3862 0.1969; 0.1814 0.4110 0.4368; 0.0655 0.4041 0.6922; 0.1927 0.3751 0.9486; 0.1392 0.6402 0.1405; 0.1084 0.6507 0.3895; 0.1392 0.6337 0.6387; 0.1188 0.6313 0.8905; 0.0813 0.9286 0.1786; 0.1829 0.9227 0.4073; 0.0708 0.8978 0.6549; 0.1737 0.9116 0.9425; 0.4281 0.1527 0.0837; 0.3442 0.0981 0.3384; 0.3733 0.1013 0.6166; 0.3150 0.1506 0.8696; 0.3224 0.3459 0.1653; 0.4253 0.3363 0.4214; 0.3157 0.3445 0.6608; 0.4269 0.3516 0.9265; 0.3867 0.6152 0.1329; 0.3566 0.6064 0.3835; 0.3826 0.6098 0.6312; 0.3636 0.6082 0.8837; 0.3159 0.8690 0.1866; 0.4255 0.8379 0.4419; 0.3091 0.8432 0.6940; 0.4263 0.8467 0.9339; 0.6719 0.1216 0.1254; 0.6112 0.1392 0.3740; 0.6272 0.1488 0.6220; 0.5824 0.1244 0.8681; 0.5791 0.4031 0.1758; 0.6776 0.4090 0.4310; 0.5622 0.4081 0.6848; 0.6827 0.4034 0.9329; 0.6398 0.6456 0.1298; 0.6110 0.6425 0.3798; 0.6330 0.6408 0.6282; 0.6144 0.6430 0.8773; 0.5684 0.9075 0.1982; 0.6807 0.9088 0.4441; 0.5594 0.9080 0.6775; 0.6828 0.9010 0.9270; 0.9604 0.1433 0.1157; 0.8684 0.1213 0.3543; 0.8773 0.0992 0.6148; 0.8290 0.1298 0.8639; 0.8332 0.3347 0.1987; 0.9379 0.3382 0.4229; 0.8178 0.3441 0.6679; 0.9327 0.3468 0.9245; 0.8928 0.5998 0.1307; 0.8656 0.6101 0.3794; 0.8860 0.6083 0.6305; 0.8669 0.5989 0.8778; 0.8256 0.8411 0.1761; 0.9223 0.8550 0.4175; 0.8164 0.8389 0.6867; 0.9363 0.8388 0.9342"}}, "notes_on_the_results": {"doubts": ["The cell that is listed as the monoclinic phase is strongly distorted, and lies 37% of the way to the tetragonal phase.", "The cell that is listed as tetragonal is so only on average. It has distorted with the cell's own period, and only 43% of the Hf and Zr that could have eight bonds keep them. An undistorted tetragonal phase would lie higher.", "In r²SCAN, the tetragonal phase distorted past our own limits for counting it as that phase. It ended 0.42 Å rms from the pure tetragonal phase, with 8 atoms over 0.7 Å from its sites, and 19% of the way to the antipolar phase.", "In PBEsol, the tetragonal phase distorted past our own limits for counting it as that phase. It ended 0.42 Å rms from the pure tetragonal phase, with 8 atoms over 0.7 Å from its sites, and 20% of the way to the antipolar phase."]}, "run_times": ["one phase's search with PET-MAD, and its r²SCAN+rVV10 relaxations in our DFT code, 10 runs (96 atoms): 118 to 1,659 s each on 8 vCPUs (AMD EPYC, Intel Xeon).", "tighter r²SCAN+rVV10 relaxations of the phases in our DFT code, 3 runs (96 atoms): 74 to 119 s each on 8 vCPUs (AMD EPYC, Intel Xeon).", "r²SCAN+rVV10 single points in our DFT code, with a search for lower electronic states and Bader charges (96 atoms): 1,011 s on 8 vCPUs (AMD EPYC).", "the phases, bands and saddle relaxed again in r²SCAN, in our DFT code, with steps from PET-MAD (96 atoms): 307 s on 8 vCPUs (Intel Xeon).", "tighter r²SCAN relaxations of the phases in our DFT code (96 atoms): 138 s on 8 vCPUs (AMD EPYC).", "r²SCAN single points in our DFT code, with a search for lower electronic states (96 atoms): 424 s on 8 vCPUs (Intel Xeon).", "the phases, bands and saddle relaxed again in PBEsol, in our DFT code, with steps from PET-MAD (96 atoms): 148 s on 8 vCPUs (Intel Xeon).", "tighter PBEsol relaxations of the phases in our DFT code (96 atoms): 253 s on 8 vCPUs (Intel Xeon).", "PBEsol single points in our DFT code, with a search for lower electronic states (96 atoms): 78 s on 8 vCPUs (Intel Xeon).", "the phases, bands and saddle relaxed again in LDA, in our DFT code, with steps from PET-MAD (96 atoms): 215 s on 8 vCPUs (AMD EPYC).", "tighter LDA relaxations of the phases in our DFT code (96 atoms): 98 s on 8 vCPUs (AMD EPYC).", "LDA single points in our DFT code, with a search for lower electronic states (96 atoms): 398 s on 8 vCPUs (Intel Xeon).", "HSE06 single points in our DFT code, with a search for lower electronic states (96 atoms): 1,849 s on 16 vCPUs (Intel Xeon)."]}